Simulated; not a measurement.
{"formula": "LuPtP", "space_group": "P-6m2", "property": "electric field gradients and quadrupole couplings", "method": {"name": "r²SCAN", "program": "dft", "known_error": "In our tests on 74 crystals, 83 quadrupole couplings of various elements lay typically 10% from the measured ones, and within 25% four times in five, though small ones can be far off."}, "notes": ["The gradients are for atoms at rest. Vzz is the tensor's principal value of largest size. A coupling is the size of eQVzz/h, for the isotope's tabulated quadrupole moment Q (Stone, IAEA, INDC(NDS)-0833, 2021).", "Spin–orbit coupling is left out, which can move the gradients at and beside Lu and Pt. In our tests it moved some heavy elements' by next to nothing, and Bi's in Bi₂Se₃ by over half."], "caution": "Some of these results are doubtful; see the notes after them.", "structure": {"cell": {"a": 4.068, "c": 3.803}, "sites": [["Lu", "1a", 0, 0, 0], ["Pt", "1d", "1/3", "2/3", 0.5], ["P", "1f", "2/3", "1/3", 0.5]], "relaxed_in": "r²SCAN", "starting_structure": "a calculated one from the Materials Project"}, "values": {"sites": {"Lu": {"Vzz_1e21_V_per_m2": 1.96, "asymmetry": 0.0, "Vzz_axis": "along c", "isotope": "175Lu", "quadrupole_coupling_size_MHz": 166, "highest_NQR_line_MHz": 35.5}, "Pt": {"Vzz_1e21_V_per_m2": null}, "P": {"Vzz_1e21_V_per_m2": -4.1, "asymmetry": 0.0}}}, "ground_state": {"method": "r²SCAN", "program": "dft", "energy_above_hull_meV_per_atom": 0, "magnetic_order": "none"}, "notes_on_the_results": {"notes": ["In 10²¹ V/m², Vzz comes out as +27.9 (asymmetry 0.00) at Pt. That isn't given as a value, since it's what is left of large parts that cancel, on which our codes have disagreed.", "At P, a coarser mesh of k-points may change the gradient by up to a quarter, or by 0.04 × 10²¹ V/m² where it is small."]}, "run_times": {"this_property": ["r²SCAN single point with electric field gradients (3 atoms, 22,736 k-points): 20 s on 16 vCPUs (AMD EPYC).", "r²SCAN single point with electric field gradients (3 atoms, 8,800 k-points): 28 s on 4 vCPUs (AMD EPYC).", "Together these used 7.2 vCPU-minutes."]}}